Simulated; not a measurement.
{"formula": "CaO2", "space_group": "Immm", "property": "Seebeck coefficient against doping and temperature", "of": {"carriers": "electrons"}, "method": {"name": "Boltzmann equation at a constant relaxation time, on r²SCAN's bands with spin–orbit coupling", "program": "The DFT code and BoltzTraP2 26.3.1", "known_error": "In our only tests with gaps over 1 eV in r²SCAN, on three oxides and TiCoSb, whose gaps reach 2.2 eV, it fell short of all 14 measured coefficients, typically by a third."}, "notes": ["BoltzTraP2 interpolated the bands from 525 k-points that symmetry leaves distinct, and misses further points near the edges by about 1 meV.", "Each mass is that of one parabolic band with as many electrons and the same conductivity or Seebeck coefficient.", "While one sign of carrier conducts, the coefficient depends on how the relaxation time changes with energy, and not on its length. The second set of values has scattering in proportion to the density of states, which in doped crystals missed measurements by more, nearly always falling short, and sometimes had the wrong sign.", "Doping only moves the Fermi level in the static crystal's bands, which is crude at 10²¹ per cm³. Phonon drag and polarons are left out, and whether the crystal can be so doped or so heated isn't calculated.", "The remaining notes are on the crystal's structure and ground state.", "The gap in r²SCAN is typically 20 to 30% too narrow, by our tests."], "caution": "Some of these results are doubtful; see the notes after them.", "values": {"net_doping_per_cm3": [1e+18, 1e+19, 1e+20, 1e+21], "seebeck_coefficient_microvolt_per_K": {"300 K": [-570, -372, -187, -65], "600 K": [-670, -472, -278, -112], "900 K": [-724, -526, -330, -147]}, "seebeck_coefficient_with_scattering_by_density_of_states_microvolt_per_K": {"300 K": [-511, -315, -137, -41], "600 K": [-609, -412, -221, -83], "900 K": [-671, -473, -279, -118]}, "seebeck_coefficient_by_axis_microvolt_per_K": {"a": {"300 K": [-568, -371, -186, -63], "600 K": [-667, -469, -276, -110], "900 K": [-720, -522, -326, -143]}, "b": {"300 K": [-571, -374, -189, -66], "600 K": [-673, -475, -282, -115], "900 K": [-728, -529, -333, -150]}, "c": {"300 K": [-551, -354, -165, -19], "600 K": [-624, -425, -229, -50], "900 K": [-662, -464, -266, -77]}}, "conductivity_over_relaxation_time_1e18_per_ohm_m_s": {"300 K": [0.041, 0.41, 4.1, 38], "600 K": [0.04, 0.4, 4.0, 38], "900 K": [0.039, 0.38, 3.8, 37]}, "conductivity_over_relaxation_time_by_axis_1e18_per_ohm_m_s": {"a": {"300 K": [0.029, 0.28, 2.8, 26], "600 K": [0.027, 0.27, 2.7, 25], "900 K": [0.026, 0.26, 2.6, 24]}, "b": {"300 K": [0.09, 0.9, 8.9, 87], "600 K": [0.088, 0.88, 8.8, 86], "900 K": [0.086, 0.86, 8.6, 85]}, "c": {"300 K": [0.0057, 0.057, 0.54, 2.8], "600 K": [0.0043, 0.043, 0.4, 2.4], "900 K": [0.0032, 0.032, 0.31, 2.0]}}, "fermi_level_above_the_conduction_band_bottom_eV": {"300 K": [-0.1, -0.04, 0.03, 0.18], "600 K": [-0.27, -0.15, -0.02, 0.17], "900 K": [-0.45, -0.27, -0.09, 0.15]}, "conductivity_mass_in_electron_masses": {"300 K": [0.68, 0.68, 0.69, 0.73], "600 K": [0.71, 0.71, 0.71, 0.75], "900 K": [0.73, 0.73, 0.74, 0.76]}, "seebeck_mass_in_electron_masses": {"300 K": [1.8, 1.8, 1.9, 2.2], "600 K": [2.0, 2.0, 2.0, 2.1], "900 K": [2.0, 2.0, 2.0, 2.0]}, "highest_power_factor_over_relaxation_time_1e10_W_per_m_K2_s": {"300 K": 17, "600 K": 49, "900 K": 80}, "doping_at_that_power_factor_per_cm3": {"300 K": 6e+20, "600 K": 7e+20, "900 K": 1e+21}, "seebeck_coefficient_at_that_power_factor_microvolt_per_K": {"300 K": -84, "600 K": -132, "900 K": -150}, "with_a_coefficient_of_at_least_100_microvolt_per_K": {"highest_power_factor_over_relaxation_time_1e10_W_per_m_K2_s": {"300 K": 17}, "doping_at_that_power_factor_per_cm3": {"300 K": 4e+20}, "seebeck_coefficient_at_that_power_factor_microvolt_per_K": {"300 K": -100}}, "gap_of_these_bands_eV": 2.57}, "structure": {"cell": {"a": 3.995, "b": 4.177, "c": 4.564}, "sites": [["Ca", "2a", 0, 0, 0], ["O", "4h", 0, 0.1785, 0.5]], "relaxed_in": "r²SCAN", "starting_structure": "a calculated one from the Alexandria database"}, "ground_state": {"method": "r²SCAN", "program": "dft", "energy_above_hull_meV_per_atom": 21, "magnetic_order": "none"}, "notes_on_the_results": {"notes": ["The bands have a gap of 2.57 eV, against a gap of 2.57 eV without spin–orbit coupling.", "Within 0.3 eV of their bottom, the conduction bands have minima at a point near k = (0, 0.51, 0.01) (2 valleys). Here k is in the reciprocal axes of the conventional cell. Valleys with a barrier of under 15 meV between them count as one.", "The values without an axis are for grains of all orientations side by side. It can conduct under 5% as well along c as it does at best, so the coefficient there is of little use.", "The highest power factor is sought among the dopings of 10¹⁷ to 10²¹ per cm³ that give the coefficient the carriers' own sign, and leave the Fermi level within 0.5 eV of the gap. At 300 K its coefficient is under 100 μV/K in size, so the carriers' own conduction of heat would leave a poor thermoelectric.", "The remaining notes are on the crystal's structure and ground state.", "The crystal lies 21 meV per atom above another structure of this formula, one from OQMD in space group C2/c."]}, "run_times": {"this_property": ["r²SCAN+SOC single point with band energies, 3 runs (3 atoms, 6×6×6 k-mesh): from 11 s (bands at 143 k-points) to 15 s (bands at 251 k-points) on 4 vCPUs (Intel Xeon), summing to 39 s.", "BoltzTraP2, band interpolation and Boltzmann transport (3 atoms, 3 bands, 525 irreducible k-points): 13 s on 4 vCPUs (AMD EPYC).", "BoltzTraP2, band interpolation and search for valleys (3 atoms, 3 bands, 525 irreducible k-points): 9 s on 4 vCPUs (AMD EPYC).", "Together these used 4.1 vCPU-minutes."]}}